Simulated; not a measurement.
{"formula": "Ti4V2Sn3C3", "space_group": "C2/c", "property": "relaxed structure and formation energy", "method": {"name": "r²SCAN", "program": "dft", "known_error": "On magnetic metals in our tests, it missed measured formation enthalpies by 0.08 eV per atom and volumes by 2% on average. Its competing phases and elements may have used any of our builds. Put on one zero, their energies agreed within 0.13 meV per atom in nine of ten, but about one magnetic run in fifty ended in another state."}, "notes": ["A learned potential took the relaxation's first steps, and DFT finished it. No distortion of lower symmetry was looked for, except any that an order of spins or orbitals brings, so the crystal may be unstable against one.", "The values with spin–orbit coupling rest on a further run, with no atom moved and the spins started along c. All the others leave it out.", "The hull is built from a list of measured and predicted phases of these elements, in the same method. Most of those were relaxed by a learned potential and then loosely by DFT, which in a few left the potential's cell as it was.", "In our tests the cohesive energies of 22 transition metals missed by 0.4 eV per atom on average, and a compound carries its elements' errors in proportion.", "The states at the Fermi level are averaged over about 0.1 eV.", "A label such as Ti1 counts that element's sites, in the structure's order.", "Our list of phases has no other structure of this formula, so none was compared.", "r²SCAN puts grey tin, the reference for Sn, about 0.1 eV per atom too far below white tin, the metal (against the real difference in Mehl et al., arXiv:2010.07168). So a metal's formation energy can be about 0.1 eV too high for each Sn atom, as our fit to measured intermetallics also finds, with a wide scatter. That changes its energy above the hull only where elemental Sn is a competing phase.", "r²SCAN can give a metal moments that are too large, or that the real one lacks, and can choose the wrong order."], "caution": "Some of these results are doubtful; see the notes after them.", "values": {"formation_energy_eV_per_atom": -0.648, "energy_above_hull_meV_per_atom": 28, "cohesive_energy_eV_per_atom": 5.71, "band_gap_eV": 0.0, "states_at_fermi_level_per_eV_per_atom": 0.57, "unenhanced_sommerfeld_coefficient_mJ_per_K2_per_mol_of_atoms": 1.34, "density_g_per_cm3": 6.6, "volume_Å3_per_atom": 14.38, "magnetic_order": "antiferromagnetic", "kind_of_order_is_decided_in_this_method": false, "net_moment_μB_per_formula_unit": 0.0, "formation_energy_with_spin_orbit_eV_per_atom": -0.648, "band_gap_with_spin_orbit_eV": 0.0, "states_at_fermi_level_with_spin_orbit_per_eV_per_atom": 0.57, "dimensions_of_bonding": 3, "is_polar": false, "nearest_neighbours_Å": {"V–C": 2.07, "Ti–C": 2.12, "Ti–Sn": 2.92}, "neighbours": {"Ti1 and Ti2": "3 C at 2.12 to 2.14 Å, 4 V at 2.81 to 3.15 Å, 5 Ti at 2.86 to 3.14 Å and 3 Sn at 2.92 Å", "V": "3 C (1 at 2.07 and 2 at 2.08 Å), 1 V at 2.79 Å, 8 Ti at 2.81 to 3.15 Å and 3 Sn (2 at 2.92 and 1 at 2.93 Å)", "Sn1 and Sn2": "4 Ti at 2.92 Å, 2 V at 2.92 to 2.93 Å and 6 Sn at 3.05 to 3.18 Å [anticuboctahedron]", "C1": "2 V at 2.07 Å and 4 Ti (2 at 2.12 and 2 at 2.13 Å) [CV₂Ti₄ octahedron, angles 84 to 96°]", "C2": "2 V at 2.08 Å and 4 Ti (2 at 2.12 and 2 at 2.14 Å) [CV₂Ti₄ octahedron, angles 84 to 97°]"}, "lowest_mixture_of_other_formulas": [{"formula": "Ti2SnC", "space_group": "P6_3/mmc", "share_of_atoms": 0.667, "formation_energy_eV_per_atom": -0.8, "structure_is_from": "the Materials Project"}, {"formula": "V2C", "space_group": "Pnma", "share_of_atoms": 0.25, "formation_energy_eV_per_atom": -0.572, "structure_is_by_analogy": true}, {"formula": "Sn", "share_of_atoms": 0.083}], "energy_above_that_mixture_meV_per_atom": 28}, "structure": {"cell": {"a": 9.394, "b": 5.43, "c": 13.888, "beta": 103.03}, "sites": [["Ti", "8f", 0.1107, 0.0823, 0.0821], ["Ti", "8f", 0.2222, 0.0838, 0.4179], ["V", "8f", 0.0593, 0.4152, 0.9227], ["Sn", "4e", 0, 0.9075, 0.25], ["Sn", "8f", 0.1622, 0.4211, 0.2496], ["C", "4c", 0.25, 0.25, 0], ["C", "8f", 0.0821, 0.2537, 0.4999]], "relaxed_in": "r²SCAN", "before_relaxation": {"source": "a calculated one from the Open Quantum Materials Database", "space_group": "C2/c", "cell": {"a": 9.448, "b": 5.458, "c": 13.863, "beta": 103.1}, "sites": [["Ti", "8f", 0.1108, 0.0807, 0.0819], ["Ti", "8f", 0.2213, 0.085, 0.418], ["V", "8f", 0.0607, 0.4145, 0.9252], ["Sn", "4e", 0, 0.9089, 0.25], ["Sn", "8f", 0.162, 0.4222, 0.2491], ["C", "4c", 0.25, 0.25, 0], ["C", "8f", 0.0814, 0.2555, 0.5]]}}, "notes_on_the_results": {"notes": ["Through its 3 C, each Ti shares edges with 2 Ti and 1 V, and corners with 5 Ti (Ti–C–Ti 94 to 180°) and 4 V. Through its 3 C, V shares edges with 2 Ti and 1 V, and corners with 8 Ti and 1 V (V–C–V 180°). That count leaves out Sn.", "The formation energy is relative to ω-Ti (lower in r²SCAN than its usual form), bcc V, grey Sn and graphite.", "The V₂C in the mixture lies 9 meV per atom below a measured form, which is in space group Pbcn (COD 1533881).", "The magnetic order is undecided, since the lowest states are too close to rank with confidence."]}, "run_times": {"relaxation_and_ground_state": ["The learned potential PET-OMat, first guess at the structure, which DFT may not use (24 atoms): 10 s on 4 vCPUs (AMD EPYC).", "r²SCAN single point (24 atoms, 30 k-points, spin-polarised): 55 s on 4 vCPUs (Intel Xeon).", "r²SCAN single point, 12 runs: from 12 s to 3.8 min (both of those: 24 atoms, 147 k-points, spin-polarised, light settings) on 16 vCPUs, summing to 13 min.", "r²SCAN relaxation, 3 runs: from 45 s (24 atoms, 120 k-points, 6 steps) to 73 s (24 atoms, 120 k-points, spin-polarised, 5 steps) on 16 vCPUs (Intel Xeon), summing to 3.0 min.", "r²SCAN single point, 4 runs (spin-polarised, light settings): from 2.1 min (48 atoms, 72 k-points) to 6.7 min (24 atoms, 147 k-points) on 16 vCPUs, summing to 18 min.", "r²SCAN single point with band energies (48 atoms, 144 k-points, bands at 112 k-points, spin-polarised): 2.5 min on 16 vCPUs (AMD EPYC).", "r²SCAN single point with density of states (48 atoms, 30 k-points, 240-point k-mesh for the density of states, spin-polarised): 94 s on 16 vCPUs (Intel Xeon).", "r²SCAN+SOC single point with density of states (48 atoms, 30 k-points, 240-point k-mesh for the density of states): 11 min on 16 vCPUs (Intel Xeon).", "Together these used 13 vCPU-hours."]}}